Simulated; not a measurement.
{"formula": "Sc2Rh5AgB2", "space_group": "P4/mbm", "property": "relaxed structure and formation energy", "method": {"name": "r²SCAN", "program": "dft", "known_error": "On alloys and other crystals with few anions or none in our tests, it missed measured formation enthalpies by 0.05 eV per atom and volumes by 1.5% on average. Its competing phases and elements may have used any of our builds. Put on one zero, their energies agreed within 0.13 meV per atom in nine of ten, but about one magnetic run in fifty ended in another state."}, "notes": ["A learned potential took the relaxation's first steps, and DFT finished it. No distortion of lower symmetry was looked for, except any that an order of spins or orbitals brings, so the crystal may be unstable against one.", "The hull is built from a list of measured and predicted phases of these elements, in the same method. Most of those were relaxed by a learned potential and then loosely by DFT, which in a few left the potential's cell as it was.", "In our tests the cohesive energies of 22 transition metals missed by 0.4 eV per atom on average, and a compound carries its elements' errors in proportion.", "The states at the Fermi level are averaged over about 0.1 eV.", "A label such as Rh1 counts that element's sites, in the structure's order.", "The formation energy is relative to hcp Sc (ferromagnetic in r²SCAN, unlike the real metal; the moments lower that metal by about 40 meV per Sc atom), fcc Rh, fcc Ag and α-rhombohedral B.", "Our list of phases has no other structure of this formula, so none was compared."], "values": {"formation_energy_eV_per_atom": -0.712, "energy_above_hull_meV_per_atom": 35, "cohesive_energy_eV_per_atom": 5.76, "band_gap_eV": 0.0, "states_at_fermi_level_per_eV_per_atom": 0.48, "unenhanced_sommerfeld_coefficient_mJ_per_K2_per_mol_of_atoms": 1.12, "density_g_per_cm3": 8.95, "volume_Å3_per_atom": 13.62, "magnetic_order": "none", "dimensions_of_bonding": 3, "is_polar": false, "nearest_neighbours_Å": {"Rh–B": 2.16, "Sc–B": 2.64, "Rh–Ag": 2.69}, "neighbours": {"Sc": "3 B (1 at 2.64 and 2 at 2.86 Å), 10 Rh (2 at 2.80, 4 at 2.86 and 4 at 2.95 Å) and 2 Sc at 3.10 Å", "Rh1": "4 B at 2.27 Å, 6 Rh (4 at 2.68 and 2 at 3.10 Å) and 4 Sc at 2.80 Å", "Rh2": "2 B at 2.16 Å (92° apart), 6 Rh (2 at 2.68 to 2.71 and 4 at 3.10 to 3.11 Å), 2 Ag at 2.69 Å and 4 Sc (2 at 2.86 and 2 at 2.95 Å)", "Ag": "8 Rh at 2.69 Å and 2 Ag at 3.10 Å", "B": "6 Rh (4 at 2.16 and 2 at 2.27 Å) and 3 Sc (1 at 2.64 and 2 at 2.86 Å)"}, "shortest_distances_of_other_pairs_Å": {"Sc–Ag": 3.46}, "lowest_mixture_of_other_formulas": [{"formula": "ScRh3B", "space_group": "Pm-3m", "share_of_atoms": 0.667, "formation_energy_eV_per_atom": -0.801, "structure_is_from": "the Materials Project"}, {"formula": "Sc3Rh5B2", "space_group": "P4/mbm", "share_of_atoms": 0.191, "formation_energy_eV_per_atom": -0.943, "structure_is_from": "the Materials Project"}, {"formula": "Ag", "share_of_atoms": 0.1}, {"formula": "Sc2RhB6", "space_group": "Pbam", "share_of_atoms": 0.043, "formation_energy_eV_per_atom": -0.787, "structure_is_from": "the Materials Project"}], "energy_above_that_mixture_meV_per_atom": 35}, "structure": {"cell": {"a": 9.372, "c": 3.1}, "sites": [["Sc", "4g", 0.1755, 0.6755, 0], ["Rh", "2c", 0, 0.5, 0.5], ["Rh", "8j", 0.072, 0.2237, 0.5], ["Ag", "2a", 0, 0, 0], ["B", "4g", 0.3749, 0.8749, 0]], "relaxed_in": "r²SCAN", "before_relaxation": {"source": "a calculated one from the Alexandria database", "space_group": "P4/mbm", "cell": {"a": 9.437, "c": 3.133}, "sites": [["Sc", "4g", 0.1755, 0.6755, 0], ["Rh", "2c", 0, 0.5, 0.5], ["Rh", "8j", 0.072, 0.2237, 0.5], ["Ag", "2a", 0, 0, 0], ["B", "4g", 0.3752, 0.8752, 0]]}}, "notes_on_the_results": {"notes": ["No lower state came from starting with parallel or opposed spins."]}, "run_times": {"relaxation_and_ground_state": ["The learned potential PET-MAD, first guess at the structure, which DFT may not use (20 atoms): 12 s on 4 vCPUs (AMD EPYC).", "r²SCAN single point, 7 runs (20 atoms): from 11 s (112 k-points, light settings) to 34 s (32 k-points, spin-polarised) on 4 vCPUs (AMD EPYC), summing to 2.3 min.", "r²SCAN single point, 6 runs: from 9 s (20 atoms, 112 k-points, spin-polarised, light settings) to 27 s (40 atoms, 72 k-points, spin-polarised, light settings) on 16 vCPUs (Intel Xeon), summing to 99 s.", "r²SCAN relaxation (20 atoms, 144 k-points, 6 steps): 14 s on 16 vCPUs (Intel Xeon).", "r²SCAN single point with band energies (20 atoms, 162 k-points, bands at 114 k-points): 36 s on 16 vCPUs (Intel Xeon).", "Together these used 50 vCPU-minutes."]}}